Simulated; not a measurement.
{"property": "energy of a planar fault", "host": "BN", "host_structure": "zinc-blende", "fault": "intrinsic stacking fault on (1 1 1)", "condition": "+2% of biaxial strain", "series": ["The intrinsic stacking fault on (1 1 1) in zinc-blende BN, by biaxial strain"], "definition": "The energy is the excess over the perfect crystal, for each unit of the fault's area. The strain lies in the fault's plane, and the crystal is free along the normal.", "method": "r²SCAN, with plane waves and PAW, in a periodic cell of 46 atoms with no vacuum, and one fault in its 48 Å. The stacking defines the structure, so none was searched for. The atoms and the cell relaxed along the normal, keeping the threefold symmetry. The plane waves faded out smoothly about a cutoff of 510 eV, with Gaussian smearing of 0.01 eV, and energies are taken to zero width. It was relaxed on 10×10×1 k-points, and its energy is on 18×18×1. The DFT code's search for lower electronic states ran on each final structure, and included magnetic ones. HSE06, PBEsol and LDA repeated it as single points on r²SCAN's structures, at 480, 480 and 480 eV. The structures were scaled by 0.999 for PBEsol and 0.992 for LDA, which brings the pure host to that functional's own volume. HSE06 took the coarser mesh, and its energies add r²SCAN's change from that to the finer one. TASK gave band edges alone. There is no spin–orbit coupling, and no vibration or temperature. Neighbours are listed out to 1.91 Å, or to 1.22 times the nearest one's distance if that is more.", "known_errors": "Against measured intrinsic, I2 and single Shockley faults in 20 semiconductors, the median error was 10% (6 mJ/m²) in r²SCAN, 11% in HSE06, 18% in PBEsol and 29% in LDA. r²SCAN missed by a factor of 1.7 to 4.6 in ZnO, where it was low, and in GaN, InN, BeO, ZnS and ZnSe, where it was high. Other stackings' energies weren't checked. Cells half as long again moved 14 faults' energies by 1.2 mJ/m² (0.5%) on average, and at most by 9 (2.5%). The effect of strain or of carriers hasn't been checked against measurements.", "fault_energy_mJ_per_m2": {"r2SCAN": 261, "HSE06": 260, "PBEsol": 231, "LDA": 246}, "agreement": "The methods agree on the sign. They span 30, or 12% of their mean size.", "band_edges": {"about": "These are one-electron levels of the repeated cell, with no exciton. Each shift is from the perfect crystal's edge, aligned by the atoms' potentials midway between faults, and a narrowing over the gap means that the bands overlap. r²SCAN looked for the edges at the crystal's valleys and along lines of the plane's zone, and the other functionals took its best k-points, which are in the cell's first two reciprocal vectors. A share is a level's within 4 Å of a fault's middle, where 17% of the atoms lie. A level that the fault binds weakly or repels depends on the faults' spacing, and on the field that their steps of potential leave between them. A shift away from the gap comes from the repetition, and a lone fault has none. Against 12 measured falls of an exciton's energy at stacking faults, HSE06's narrowing had a median error of 23% (0.03 eV). It was within 15% for six of seven faults in 4H-SiC and 78% too large for the (4,1) fault, and 31 to 52% too small in GaN, ZnO and GaAs. Other boundaries' levels weren't checked. Cells half as long again moved five narrowings by 0.02 eV (14%) on average, and more than doubled 3C-SiC's, which is polar.", "HSE06": {"perfect_gap_eV": 5.694, "narrowing_eV": -0.038, "last_filled_level": {"shift_eV": -0.006, "share_near_a_fault": 0.15, "k_in_the_plane": [0.0, 0.0]}, "first_empty_level": {"shift_eV": 0.033, "share_near_a_fault": 0.02, "k_in_the_plane": [0.5, 0.5]}}, "r2SCAN": {"perfect_gap_eV": 4.888, "narrowing_eV": -0.038, "last_filled_level": {"shift_eV": -0.006, "share_near_a_fault": 0.15, "k_in_the_plane": [0.0, 0.0]}, "first_empty_level": {"shift_eV": 0.032, "share_near_a_fault": 0.02, "k_in_the_plane": [0.5, 0.5]}}, "TASK": {"perfect_gap_eV": 5.335, "narrowing_eV": -0.037, "last_filled_level": {"shift_eV": -0.005, "share_near_a_fault": 0.15, "k_in_the_plane": [0.0, 0.0]}, "first_empty_level": {"shift_eV": 0.032, "share_near_a_fault": 0.02, "k_in_the_plane": [0.5, 0.5]}}, "agreement_on_the_narrowing": "The methods agree on the sign. They span 0.001, or 3% of their mean size."}, "rise_in_an_electron's_potential_energy_across_the_fault_towards_the_cation_face_eV": {"r2SCAN": 0.11, "HSE06": 0.115, "PBEsol": 0.113, "LDA": 0.106}, "at_the_fault_r2SCAN": {"energy_for_each_cell_of_the_plane_meV": 95.5, "area_of_that_cell_ang2": 5.87, "on_the_coarser_mesh_mJ_per_m2": 261, "expansion_along_the_normal_ang": 0.041, "layers_by_cubic_or_hexagonal_stacking": "ccccccccccchhcccccccccc", "nearest_inequivalent_atoms": [{"element": "N", "height_ang": -4.44, "stacking": "cubic", "neighbours_ang": "1 B at 1.558, 3 B at 1.590", "bader_charge_e": -2.25}, {"element": "B", "height_ang": -3.92, "stacking": "cubic", "neighbours_ang": "1 N at 1.558, 3 N at 1.590", "bader_charge_e": 2.25}, {"element": "N", "height_ang": -2.36, "stacking": "cubic", "neighbours_ang": "1 B at 1.558, 3 B at 1.592", "bader_charge_e": -2.25}, {"element": "B", "height_ang": -1.83, "stacking": "hexagonal", "neighbours_ang": "1 N at 1.571, 3 N at 1.592", "bader_charge_e": 2.24}, {"element": "N", "height_ang": -0.26, "stacking": "hexagonal", "neighbours_ang": "1 B at 1.571, 3 B at 1.593", "bader_charge_e": -2.25}, {"element": "B", "height_ang": 0.26, "stacking": "hexagonal", "neighbours_ang": "1 N at 1.570, 3 N at 1.593", "bader_charge_e": 2.25}, {"element": "N", "height_ang": 1.83, "stacking": "hexagonal", "neighbours_ang": "1 B at 1.570, 3 B at 1.591", "bader_charge_e": -2.24}, {"element": "B", "height_ang": 2.36, "stacking": "cubic", "neighbours_ang": "1 N at 1.557, 3 N at 1.591", "bader_charge_e": 2.25}, {"element": "N", "height_ang": 3.91, "stacking": "cubic", "neighbours_ang": "1 B at 1.557, 3 B at 1.590", "bader_charge_e": -2.25}, {"element": "B", "height_ang": 4.43, "stacking": "cubic", "neighbours_ang": "1 N at 1.558, 3 N at 1.590", "bader_charge_e": 2.25}]}, "perfect_crystal_r2SCAN": {"space_group": "F-43m (216)", "unstrained_cell_to_which_the_indices_refer": {"a_ang": 3.61, "b_ang": 3.61, "c_ang": 3.61, "alpha": 90.0, "beta": 90.0, "gamma": 90.0}, "bulk_modulus_at_fixed_shape_and_sites_GPa": 391, "unstrained_gap_eV": 5.0, "stress_xx_yy_zz_GPa_tension_positive": [19.7, 19.7, 0.0], "atoms": [{"element": "N", "neighbours_ang": "1 B at 1.558, 3 B at 1.590", "bader_charge_e": -2.25}, {"element": "B", "neighbours_ang": "1 N at 1.558, 3 N at 1.590", "bader_charge_e": 2.25}]}, "structure_r2SCAN": {"space_group": "P3m1 (156)", "cell_ang": [[2.603, 0.0, 0.0], [1.302, 2.255, 0.0], [0.0, 0.0, 47.826]], "atoms_ang": ["B 0.000 0.000 -0.020", "N 0.000 0.000 1.539", "B 2.603 1.503 2.058", "N 2.603 1.503 3.616", "B 1.302 0.752 4.136", "N 1.302 0.752 5.694", "B 0.000 0.000 6.213", "N 0.000 0.000 7.772", "B 2.603 1.503 8.291", "N 2.603 1.503 9.849", "B 1.302 0.752 10.368", "N 1.302 0.752 11.927", "B 0.000 0.000 12.446", "N 0.000 0.000 14.005", "B 2.603 1.503 14.524", "N 2.603 1.503 16.082", "B 1.302 0.752 16.601", "N 1.302 0.752 18.160", "B 0.000 0.000 18.679", "N 0.000 0.000 20.237", "B 2.603 1.503 20.756", "N 2.603 1.503 22.314", "B 1.302 0.752 22.839", "N 1.302 0.752 24.410", "B 2.603 1.503 24.938", "N 2.603 1.503 26.508", "B 1.302 0.752 27.031", "N 1.302 0.752 28.588", "B 0.000 0.000 29.107", "N 0.000 0.000 30.666", "B 2.603 1.503 31.185", "N 2.603 1.503 32.743", "B 1.302 0.752 33.263", "N 1.302 0.752 34.821", "B 0.000 0.000 35.340", "N 0.000 0.000 36.899", "B 2.603 1.503 37.418", "N 2.603 1.503 38.976", "B 1.302 0.752 39.495", "N 1.302 0.752 41.054", "B 0.000 0.000 41.573", "N 0.000 0.000 43.132", "B 2.603 1.503 43.651", "N 2.603 1.503 45.209", "B 1.302 0.752 45.728", "N 1.302 0.752 47.287"]}, "run_times": ["r²SCAN relaxation of the perfect crystal, in the DFT code (2 atoms): 6 s on 8 vCPUs (AMD EPYC).", "r²SCAN relaxation of a fault, with single points of it and of the perfect crystal, in the DFT code (46 atoms): 265 s on 16 vCPUs (Intel Xeon).", "HSE06 single points on r²SCAN's structures, in the DFT code (46 atoms): 785 s on 16 vCPUs (AMD EPYC 9755).", "PBEsol search for the perfect crystal's volume, in the DFT code (2 atoms): 4 s on 8 vCPUs (AMD EPYC).", "PBEsol single points on r²SCAN's structures, in the DFT code (46 atoms): 98 s on 16 vCPUs (Intel Xeon).", "LDA search for the perfect crystal's volume, in the DFT code (2 atoms): 3 s on 8 vCPUs (AMD EPYC).", "LDA single points on r²SCAN's structures, in the DFT code (46 atoms): 122 s on 16 vCPUs (Intel Xeon).", "TASK single points on r²SCAN's structures, in the DFT code (46 atoms): 215 s on 16 vCPUs (AMD EPYC 9755)."]}